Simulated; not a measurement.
{"formula": "GdZrSb", "space_group": "I4/mmm", "property": "magnetic ground state among collinear orders", "method": {"name": "r²SCAN+rVV10", "program": "dft", "known_error": "On compounds whose moments are Gd's in our tests, it told rightly whether a magnet has a net moment or is an antiferromagnet in 74 of 88, and gave a net moment to 14 of the 68 antiferromagnets. Its competing phases and elements may have used one too. Put on one zero, their energies agreed within 0.13 meV per atom in nine of ten, but about one magnetic run in fifty ended in another state."}, "notes": ["The moments are spins alone, and a site's is that within a sphere whose radius is about 0.4 of its atom's shortest bond.", "The values with spin–orbit coupling rest on a further run, with no atom moved and the spins started along c. All the others leave it out."], "caution": "Some of these results are doubtful; see the notes after them.", "values": {"magnetic_order": "ferromagnetic", "kind_of_order_is_decided_in_this_method": false, "net_moment_μB_per_formula_unit": 7.83, "magnetisation_T": 1.19, "site_moments_μB": {"Gd": 7.3, "Zr": 0.06, "Sb": -0.06}, "spin_polarisation_at_fermi_level_percent": -18, "with_spin_orbit": {"sizes_of_spin_moments_μB": {"Gd": 7.25}, "net_spin_moment_μB_per_formula_unit": 7.71}, "without_it_on_the_same_k_points": {"sizes_of_spin_moments_μB": {"Gd": 7.28}, "net_spin_moment_μB_per_formula_unit": 7.74}, "list_of_orders": [{"order": "parallel spins", "energy_meV_per_magnetic_atom": 0}, {"order": "spins opposed in none of the Gd–Gd pairs at 3.86 Å, none at 4.27 Å and all of the other Gd–Gd pairs at 6.02 Å", "energy_meV_per_magnetic_atom": 0.5}, {"order": "spins opposed in 1/4 of the Gd–Gd pairs at 3.86 Å, 1/4 at 4.27 Å and half of the other Gd–Gd pairs at 6.02 Å", "energy_meV_per_magnetic_atom": 22}, {"order": "spins opposed in all of the Gd–Gd pairs at 3.86 Å, none at 4.27 Å and none of the other Gd–Gd pairs at 6.02 Å", "energy_meV_per_magnetic_atom": 93}]}, "structure": {"cell": {"a": 4.267, "c": 16.85}, "sites": [["Gd", "4e", 0, 0, 0.1787], ["Zr", "4c", 0, 0.5, 0], ["Sb", "4e", 0, 0, 0.3709]], "relaxed_in": "r²SCAN+rVV10", "starting_structure": "a calculated one from the Materials Project"}, "ground_state": {"method": "r²SCAN+rVV10", "program": "dft", "energy_above_hull_meV_per_atom": 0}, "notes_on_the_results": {"notes": ["By their coarse meshes of k-points, the list's energies can be several meV off.", "The polarisation is averaged over about 0.1 eV, and is negative since it favours the minority spin.", "The magnetic order is undecided, since the lowest states are too close to rank with confidence. One of them has opposed spins and no net moment, and the values are for another.", "This is the lowest state found from nine collinear starts. The list's distances and energies, per Gd, are from rougher runs with fewer k-points, on the structure relaxed from parallel spins. With the full k-points, and relaxed only where that promised a gain, the best other state lies 1.0 meV per Gd higher. The list leaves out further states, from +59 up.", "r²SCAN+rVV10 can choose the wrong magnetic order in a metal."]}}